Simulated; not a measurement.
{"material": "amorphous SiO₂/largely crystalline HfO₂ with an oxide layer of 50% Hg and 50% Mo", "family": "dipole layers between amorphous silica and largely crystalline hafnia", "design": {"dopant": "Mo", "codopant": "Hg", "share": 50}, "added_cations_1e14_per_cm2": {"Hg": 3.63, "Mo": 3.63}, "method": "Learned potentials made this structure. NEP89 quenched the two films, and PET-MAD relaxed them, and then, with every mass set to 25 u, melted the middle of the stack at 5000 K, held it at 3200 K for 4.5 ps, cooled it to 1400 K in 9 ps and then to 100 K, and relaxed it. r²SCAN at 500 eV (PAW, Γ point, dipole correction) then relaxed it for up to 12 steps, towards 0.12 eV/Å. Atoms tagged 0 stayed where the potentials put them, and those tagged 2 moved as one body. The undoped stacks' and crystalline oxides' values were calculated beforehand in the DFT code, with the same PAW files. A threshold shift is the vacuum step of a blank, which is the same stack with a layer of HfO₂, less this stack's.", "check_against_measurements": "This method missed its check: for six elements, differences between mean shifts were 0.32 V off, where 0.25 was allowed and predicting no change gives 0.44. That supports a large change's direction, and not its size. The other quantities are unchecked. No measured shift was compared for Hg. No measured shift was compared for Mo.", "limits": "There is no silicon channel, gate metal or fixed charge, and the layer was put at the interface by hand. The potentials have no explicit long-range electrostatics. PET-MAD's energies favour large dipoles more than r²SCAN's do, so it probably exaggerates differences between layers. The slab's free faces can set its gap. The melt's height is fixed by an assumed volume for each oxide, which the added thickness mostly repeats.", "note": "This is one small glass. Its step scatters from glass to glass by 0.6 to 1.2 V, depending on the layer, so only the mean of many is a prediction. A state's shares are as the DFT code divides it among the atoms, and another division would give other shares.", "zero_of_the_shifts": "The blank only adds HfO₂ to HfO₂, which should shift nothing, yet its vacuum step lies 0.26 ± 0.05 V from that of the stack with no layer, for an unknown cause. So the zero of these shifts is unsure by about that much, and those from the blank were mostly more negative than the measured ones.", "threshold_shift_of_all_cells_V": {"mean": -0.669, "standard_error": 0.073, "cells": 98, "mean_from_the_stack_with_no_layer": -0.416}, "r2SCAN": {"vacuum_step_hafnia_less_silica_eV": -0.159, "slab_gap_eV": 0.413, "highest_filled_state_shares": {"O": 0.95, "Si": 0.0, "Hf": 0.05, "Mo": 0.0, "Hg": 0.0}, "lowest_empty_state_shares": {"O": 0.43, "Si": 0.01, "Hf": 0.01, "Mo": 0.06, "Hg": 0.5}, "threshold_shift_V": -1.531, "largest_force_left_eV_per_angstrom": 1.311, "dopants": {"Hg": {"effective_coordination_number": 2.11, "oxygen_bond_angstrom": 2.067, "share_of_its_oxygens_on_Si": 0.38, "share_of_its_oxygens_on_Hf": 0.25}, "Mo": {"effective_coordination_number": 4.02, "oxygen_bond_angstrom": 1.803, "share_of_its_oxygens_on_Si": 0.05, "share_of_its_oxygens_on_Hf": 0.58}}, "Si_O_Si_bridges": 46, "oxygens_on_one_Si": 4, "O_O_bonds": 0}, "structure_from_the_learned_potentials": {"cell_angstrom": [10.5, 10.5, 30.0], "elements": "O O O O O O O O O Si O O Si Si O Si Si Si O O O O O O O Si O O O O O Si O O O O O O O O O O Si Si Si O Si O O O Si O O O Si Si O O Si Si Si O Si O Si Si O O Si O Si Si O Hf O O O O O O O Hf Hf O O O Hf Hf O Hf O O O Hf Hf O Hf O O O Hf O O O O O O Hf O O O O Hf O O Hf O Hf Hf O O O O Hf O Hf O O O O O Hf O Hf Hf O Hf Hf O Hf O Hf O O O O Mo Hg O O O Mo O O O O O Mo Hg Mo O O O O O Hg Hg O", "tags": "100100010010101110101101110110001101111000110010000000101110111110110000222121121221112121122211111112121211212221111122122112111222221221222122111111111111111111111111", "positions_angstrom": [[1.861, 2.117, 10.38], [7.977, 2.748, 6.914], [0.426, 9.484, 7.496], [2.796, 9.782, 12.619], [2.584, 2.646, 5.786], [4.185, 0.449, 6.247], [9.515, 9.741, 5.309], [1.452, 5.716, 9.799], [2.039, 4.202, 7.812], [7.746, 1.691, 8.109], [0.298, 9.947, 12.319], [6.371, 1.012, 7.652], [2.506, 0.879, 9.524], [0.568, 9.525, 5.869], [5.836, 4.34, 12.901], [5.28, 4.95, 9.758], [1.394, 5.928, 11.386], [9.56, 9.828, 8.284], [6.421, 10.342, 10.352], [1.297, 8.131, 5.372], [8.559, 6.217, 10.122], [4.126, 0.771, 9.669], [8.597, 4.931, 5.672], [8.791, 8.296, 11.794], [7.581, 2.136, 9.637], [1.292, 2.84, 11.743], [0.085, 3.268, 6.284], [7.722, 6.091, 12.584], [5.673, 6.048, 10.884], [8.351, 9.051, 7.528], [9.152, 0.88, 8.114], [5.559, 10.349, 6.905], [4.396, 2.078, 13.012], [10.393, 6.178, 11.968], [2.138, 6.81, 7.548], [2.024, 9.902, 10.115], [9.816, 9.445, 9.808], [6.666, 2.06, 11.965], [1.912, 4.432, 11.966], [9.245, 4.48, 8.256], [2.243, 1.184, 7.938], [7.773, 6.522, 7.623], [8.875, 6.7, 11.631], [2.774, 8.901, 11.231], [9.147, 3.828, 6.748], [1.614, 5.299, 5.489], [5.356, 3.024, 12.095], [8.038, 7.598, 5.286], [1.598, 0.23, 5.536], [6.657, 4.666, 8.883], [1.607, 3.85, 6.294], [4.051, 5.562, 8.806], [10.165, 6.702, 6.652], [6.602, 9.758, 5.765], [7.313, 1.114, 10.857], [1.216, 6.734, 6.213], [10.19, 3.052, 11.798], [4.304, 9.157, 17.512], [5.018, 9.898, 9.67], [2.69, 1.112, 6.369], [6.09, 5.913, 12.47], [2.199, 7.381, 11.563], [9.526, 9.663, 11.385], [4.283, 8.791, 10.613], [1.49, 0.115, 13.207], [8.066, 5.465, 8.804], [4.859, 3.586, 10.609], [8.596, 0.457, 11.538], [8.619, 6.443, 6.25], [5.19, 9.317, 8.137], [2.451, 5.576, 8.56], [8.099, 9.102, 5.916], [5.516, 4.02, 22.896], [4.047, 7.521, 24.284], [2.751, 2.274, 24.659], [1.906, 7.211, 15.836], [5.193, 9.27, 24.709], [4.356, 9.036, 20.646], [9.376, 8.141, 14.491], [8.046, 4.022, 22.706], [4.549, 6.071, 16.726], [6.633, 5.77, 23.187], [1.382, 2.274, 23.184], [4.498, 7.049, 19.016], [6.881, 5.742, 21.083], [1.357, 0.772, 18.52], [1.384, 9.272, 23.181], [0.411, 5.83, 19.374], [10.444, 2.27, 24.71], [8.115, 7.322, 20.604], [0.909, 9.26, 17.183], [2.752, 9.275, 24.656], [2.75, 5.777, 24.658], [4.046, 0.521, 24.286], [7.967, 3.948, 20.544], [8.35, 1.952, 18.824], [6.102, 5.948, 18.028], [2.179, 4.556, 19.015], [1.922, 7.447, 18.889], [9.332, 2.464, 21.037], [5.537, 9.058, 19.132], [2.797, 7.522, 22.699], [10.105, 6.311, 17.491], [5.191, 5.77, 24.709], [1.522, 2.682, 20.909], [8.001, 5.774, 24.663], [6.9, 0.353, 16.252], [8.818, 4.635, 16.99], [0.266, 4.023, 22.897], [7.191, 9.237, 20.966], [0.268, 7.523, 22.896], [10.445, 9.272, 24.709], [9.297, 7.522, 24.289], [9.878, 7.828, 19.704], [1.499, 5.928, 21.094], [0.085, 2.183, 19.568], [9.822, 4.88, 15.298], [0.656, 9.319, 19.363], [4.045, 4.02, 24.287], [8.047, 0.522, 22.704], [1.657, 9.039, 21.002], [8.003, 2.274, 24.664], [8.048, 7.521, 22.705], [3.291, 7.499, 17.309], [6.773, 2.326, 21.094], [6.634, 2.273, 23.189], [1.332, 10.313, 14.786], [9.312, 5.557, 20.564], [7.268, 4.472, 18.695], [2.796, 0.523, 22.7], [5.518, 0.523, 22.897], [9.299, 0.521, 24.288], [0.268, 0.522, 22.893], [1.382, 5.774, 23.183], [3.144, 7.443, 20.642], [5.193, 2.271, 24.714], [6.634, 9.272, 23.186], [7.894, 0.721, 20.512], [5.52, 7.521, 22.896], [9.296, 4.022, 24.29], [8.002, 9.275, 24.662], [0.011, 7.69, 16.133], [2.794, 4.023, 22.702], [10.444, 5.773, 24.711], [3.994, 5.526, 20.96], [5.178, 6.85, 13.379], [3.008, 4.061, 20.555], [9.827, 3.876, 13.62], [9.001, 0.394, 14.548], [1.631, 1.738, 12.945], [8.804, 9.041, 16.756], [1.408, 0.623, 16.598], [4.209, 2.984, 20.093], [2.975, 1.339, 16.286], [7.404, 5.947, 16.575], [10.111, 3.957, 18.654], [5.504, 2.474, 17.451], [8.238, 9.486, 15.095], [5.401, 0.405, 13.727], [7.007, 1.681, 17.416], [0.261, 1.84, 16.34], [8.008, 2.859, 16.423], [6.548, 0.312, 18.954], [6.995, 7.574, 18.89], [9.822, 0.16, 19.987], [3.132, 3.344, 15.395], [3.935, 5.6, 14.512], [6.59, 9.342, 14.23]]}, "structure_after_r2SCAN": {"cell_angstrom": [10.5, 10.5, 30.0], "elements": "O O O O O O O O O Si O O Si Si O Si Si Si O O O O O O O Si O O O O O Si O O O O O O O O O O Si Si Si O Si O O O Si O O O Si Si O O Si Si Si O Si O Si Si O O Si O Si Si O Hf O O O O O O O Hf Hf O O O Hf Hf O Hf O O O Hf Hf O Hf O O O Hf O O O O O O Hf O O O O Hf O O Hf O Hf Hf O O O O Hf O Hf O O O O O Hf O Hf Hf O Hf Hf O Hf O Hf O O O O Mo Hg O O O Mo O O O O O Mo Hg Mo O O O O O Hg Hg O", "tags": "100100010010101110101101110110001101111000110010000000101110111110110000222121121221112121122211111112121211212221111122122112111222221221222122111111111111111111111111", "positions_angstrom": [[1.852, 2.228, 10.355], [7.977, 2.748, 6.914], [0.426, 9.484, 7.496], [2.701, 9.857, 12.674], [2.584, 2.646, 5.786], [4.185, 0.449, 6.247], [9.515, 9.741, 5.309], [1.486, 5.753, 9.817], [2.039, 4.202, 7.812], [7.746, 1.691, 8.109], [0.206, 10.042, 12.3], [6.371, 1.012, 7.652], [2.487, 0.957, 9.535], [0.568, 9.525, 5.869], [5.845, 4.508, 12.874], [5.287, 5.004, 9.719], [1.427, 6.002, 11.399], [9.56, 9.828, 8.284], [6.388, 10.334, 10.331], [1.297, 8.131, 5.372], [8.596, 6.251, 10.082], [4.113, 0.817, 9.675], [8.597, 4.931, 5.672], [8.744, 8.354, 11.759], [7.514, 2.153, 9.639], [1.271, 2.951, 11.733], [0.085, 3.268, 6.284], [7.795, 6.109, 12.512], [5.731, 6.133, 10.787], [8.351, 9.051, 7.528], [9.152, 0.88, 8.114], [5.559, 10.349, 6.905], [4.261, 2.532, 13.183], [10.423, 6.29, 11.943], [2.138, 6.81, 7.548], [1.986, 10.001, 10.162], [9.798, 9.473, 9.811], [6.403, 2.025, 11.958], [1.937, 4.518, 11.997], [9.245, 4.48, 8.256], [2.243, 1.184, 7.938], [7.773, 6.522, 7.623], [8.919, 6.773, 11.568], [2.731, 8.989, 11.262], [9.147, 3.828, 6.748], [1.614, 5.299, 5.489], [5.304, 3.199, 12.107], [8.038, 7.598, 5.286], [1.598, 0.23, 5.536], [6.657, 4.666, 8.883], [1.607, 3.85, 6.294], [4.051, 5.562, 8.806], [10.165, 6.702, 6.652], [6.602, 9.758, 5.765], [7.184, 1.144, 10.857], [1.216, 6.734, 6.213], [10.183, 3.192, 11.824], [3.842, 9.91, 17.298], [4.979, 9.922, 9.658], [2.69, 1.112, 6.369], [6.186, 6.02, 12.34], [2.213, 7.454, 11.588], [9.445, 9.744, 11.363], [4.228, 8.86, 10.633], [1.374, 0.234, 13.182], [8.066, 5.465, 8.804], [4.81, 3.701, 10.626], [8.505, 0.534, 11.508], [8.619, 6.443, 6.25], [5.19, 9.317, 8.137], [2.451, 5.576, 8.56], [8.099, 9.102, 5.916], [4.839, 4.873, 22.742], [3.37, 8.374, 24.129], [2.074, 3.126, 24.504], [1.54, 7.779, 15.699], [4.516, 10.123, 24.555], [3.755, 9.851, 20.441], [8.875, 8.686, 14.482], [7.369, 4.875, 22.552], [3.965, 6.584, 16.793], [5.956, 6.623, 23.033], [0.705, 3.126, 23.029], [3.949, 7.842, 18.873], [6.222, 6.64, 20.795], [0.745, 1.614, 18.212], [0.706, 10.125, 23.027], [-0.166, 6.624, 19.207], [9.767, 3.123, 24.556], [7.574, 8.196, 20.476], [0.811, 9.885, 17.142], [2.075, 10.128, 24.502], [2.073, 6.629, 24.503], [3.369, 1.373, 24.132], [7.349, 4.817, 20.489], [7.921, 2.486, 18.462], [5.586, 6.686, 18.204], [1.56, 5.347, 18.883], [1.362, 8.168, 18.796], [8.682, 3.286, 20.765], [4.996, 9.895, 18.992], [2.119, 8.375, 22.545], [9.59, 7.09, 17.217], [4.514, 6.622, 24.555], [0.882, 3.5, 20.751], [7.324, 6.626, 24.508], [6.528, 1.042, 16.151], [8.28, 5.412, 16.831], [-0.411, 4.876, 22.743], [6.595, 10.088, 20.754], [-0.41, 8.376, 22.742], [9.768, 10.125, 24.555], [8.62, 8.375, 24.135], [9.303, 8.639, 19.486], [0.86, 6.742, 20.936], [-0.461, 2.98, 19.383], [9.228, 5.201, 15.144], [0.078, 10.126, 19.2], [3.368, 4.872, 24.133], [7.37, 1.375, 22.55], [1.047, 9.856, 20.823], [7.326, 3.127, 24.51], [7.371, 8.374, 22.55], [2.698, 8.33, 17.258], [6.176, 3.151, 20.89], [5.957, 3.125, 23.035], [1.057, 10.522, 14.751], [8.697, 6.394, 20.368], [6.725, 5.088, 18.566], [2.119, 1.375, 22.546], [4.841, 1.375, 22.743], [8.622, 1.373, 24.133], [-0.409, 1.375, 22.739], [0.705, 6.626, 23.029], [2.538, 8.263, 20.555], [4.516, 3.124, 24.559], [5.957, 10.124, 23.032], [7.32, 1.556, 20.376], [4.843, 8.374, 22.742], [8.619, 4.874, 24.136], [7.325, 10.127, 24.508], [-0.253, 8.482, 15.991], [2.117, 4.875, 22.548], [9.767, 6.625, 24.557], [3.383, 6.36, 20.821], [5.344, 7.118, 13.127], [2.378, 4.894, 20.449], [9.673, 4.061, 13.596], [8.376, 0.916, 14.23], [1.631, 1.819, 12.88], [8.715, 9.981, 16.65], [1.061, 1.271, 16.368], [3.557, 3.79, 20.0], [2.572, 2.012, 15.943], [6.698, 6.652, 16.535], [9.522, 4.728, 18.436], [4.912, 3.274, 17.216], [7.823, 10.072, 15.078], [4.978, 0.685, 13.927], [6.523, 2.402, 17.265], [-0.151, 2.272, 15.759], [7.367, 3.628, 16.259], [5.861, 1.223, 18.814], [6.485, 8.414, 18.727], [9.299, 0.979, 19.883], [4.207, 3.686, 15.325], [4.686, 6.706, 14.973], [6.087, 9.608, 14.526]]}, "run_times": ["melt and quench of 2 cells with the learned potential PET-MAD, 64 runs (168 atoms): 3,523 to 6,731 s each on 4 vCPUs (AMD EPYC, Intel Xeon).", "r²SCAN relaxation, 121 runs (168 atoms): 166 to 1,417 s each on 16 vCPUs (AMD EPYC, Intel Xeon).", "HSE06 single point, 3 runs (168 atoms): 482 to 1,076 s each on 16 vCPUs (AMD EPYC, Intel Xeon)."]}